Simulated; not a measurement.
{"formula": "Ba13Sn8Si6As22", "space_group": "I-42m", "property": "point defect", "of": {"defect": "Ba vacancy", "site": ["Ba", "16j", 0.1255, 0.367, 0.5844]}, "method": {"name": "r²SCAN+rVV10 supercell at one k-point, searched from several starting structures in PBEsol, corrected for its size, and set against HSE06's band edges", "program": "VASP 6.6.1, with our DFT code for the band edges and the permittivity, and pydefect 0.10.1 for the correction"}, "notes": ["Charges from +2 to −2 were calculated, in a supercell of 49 atoms whose images lie 12.3 Å apart. There, at one mean-value k-point, away from Γ, VASP relaxed 39 defect structures with PBEsol, and then, with r²SCAN+rVV10, the best at each charge that the defect held. A relaxation stops, often at its first step in the second functional, once it is predicted to gain under 4 meV more in the first or 8 meV in the second, and that gain is counted. One that runs out of steps may have up to 50 meV left. The size correction (after Kumagai and Oba) uses a static permittivity taken as 20 to 23 by axis. In our DFT code's perturbation theory with r²SCAN a polar vibration is too near zero in frequency to fix the permittivity, and that vibration is taken as real and very soft. Of three sites it is on the one that is lowest at a charge of −2, by 0.16 and 0.48 eV in PBEsol. Its other charges were started only there, and on another site its levels may differ.", "At a charge of 0 or above, the vacancy's holes can bond the anions around it in many ways. So further starting structures brought those anions together, or moved one towards the empty site. The most promising new structures, if any, were also relaxed in r²SCAN+rVV10, and count where it finds them clearly lower. A still lower one isn't ruled out.", "Only the nearest neighbours are listed, so longer bonds may be left out."], "caution": "Some of these results are doubtful; see the notes after them.", "structure": {"cell": {"a": 14.488, "c": 13.624}, "sites": [["Ba", "2a", 0, 0, 0], ["Ba", "8i", 0.1675, 0.1675, 0.326], ["Ba", "16j", 0.1255, 0.367, 0.5844], ["Sn", "16j", 0.0497, 0.2279, 0.8334], ["Si", "4d", 0, 0.5, 0.25], ["Si", "8i", 0.0846, 0.0846, 0.5994], ["As", "4e", 0, 0, 0.2844], ["As", "8g", 0.1868, 0, 0.5], ["As", "8i", 0.1695, 0.1695, 0.9738], ["As", "8i", 0.1791, 0.1791, 0.6981], ["As", "16j", 0.0922, 0.3982, 0.3444]], "relaxed_in": "r²SCAN+rVV10", "starting_structure": "a measured one from the Crystallography Open Database"}, "values": {"host_band_gap_eV": 1.18, "stable_charges": [0, -1, -2], "transition_levels": [{"charges": "0/-1", "above_valence_band_eV": 0.03, "below_conduction_band_eV": 1.15, "kind": "shallow acceptor"}, {"charges": "-1/-2", "above_valence_band_eV": 0.11, "below_conduction_band_eV": 1.07, "kind": "shallow acceptor"}], "formation_energy_with_fermi_level_at_valence_band_top_eV": {"0": 1.84, "-1": 1.87, "-2": 1.98}, "formation_energy_with_fermi_level_in_mid_gap_eV": 0.8, "growth_for_these_energies": {"favours_the_defect": "most", "chemical_potentials_from_elements_at_0_K_eV": {"Ba": -2.95}, "in_equilibrium_with": ["solid BaSiAs₂ from Alexandria", "solid BaSn₂As₂ (structure by analogy)", "solid Ba₂SiAs₄ from our own calculations"]}, "opposite_growth": {"chemical_potentials_from_elements_at_0_K_eV": {"Ba": -2.35}, "in_equilibrium_with": ["elemental Si", "solid Ba₃Sn₂As₄ from the Materials Project", "solid Ba₃Si₂As₄ from the Materials Project"], "adds_to_formation_energy_eV": 0.59}}, "ground_state": {"method": "r²SCAN+rVV10", "program": "our DFT code", "energy_above_hull_meV_per_atom": 0, "magnetic_order": "none"}, "notes_on_the_results": {"notes": ["Aligned by the mean electrostatic potential, HSE06's valence-band top lies 0.15 eV below r²SCAN+rVV10's, and its conduction-band bottom 0.12 eV above r²SCAN+rVV10's, whose gap is 0.90 eV with the supercell's settings. These values leave out spin–orbit coupling, which narrows the ground state's gap by 0.02 eV. Unless it is said below, a deep level stays put while those edges move, so its depth changes by that edge's shift.", "The level (0/−1) is shallow: no deeper state of its hole was found by a search that began in PBEsol, and a hydrogen-like model with a calculated band mass of 0.93 free-electron masses binds it by roughly 0.029 eV. The level (−1/−2) is shallow: no deeper state of its hole was found by a search that began in PBEsol, and a hydrogen-like model with a calculated band mass of 0.93 free-electron masses binds it by roughly 0.11 eV.", "At a charge of −2, its 7 nearest As (at first 3.23 to 3.61 Å away) move by up to 0.1 Å outwards and 0.1 Å inwards, its nearest Si (at first 3.48 Å away) moves about 0.05 Å inwards, and its nearest Sn (at first 3.57 Å away) moves about 0.15 Å inwards.", "At a charge of 0 it or the atoms near it can rearrange, but the best such structure that was found misses being stable by 0.02 eV where it comes nearest: one As atom nearby moves 2.2 Å towards the site, and then has 1 As at 2.47 Å and 1 Sn at 2.68 Å.", "With the Fermi level at the valence-band top, the formation energy is 2.42 eV at a charge of +2. By these runs that charge is never stable, and in a larger cell the defect may not keep it.", "With the Fermi level less than 0.19 eV below the conduction-band bottom its energy is below zero, so it would form until it had pushed the Fermi level back.", "The remaining notes are on the crystal's structure and ground state.", "At its size, the gap in r²SCAN+rVV10 is typically 20 to 40% too narrow, by our tests, and can be under half the real one."], "on_the_method": {"known_error": "This sort of defect wasn't checked systematically, but donors' levels deeper than 0.1 eV were 0.4 eV from measured ones on average, and anion vacancies' 0.6 eV; formation energies were 0.5 eV off for Schottky and Frenkel pairs, nearly all in halides, and a like calculation of neutral oxygen vacancies was 0.8 eV off."}}, "run_times": {"this_property": ["Our DFT code, r²SCAN single point (49 atoms, 2×2×2 k-mesh): 42 s on 4 vCPUs (AMD EPYC).", "Our DFT code, r²SCAN single point (49 atoms, 3×3×3 k-mesh): 23 s on 16 vCPUs (AMD EPYC).", "Our DFT code, r²SCAN single point with band energies, 4 runs (49 atoms): from 41 s (3×3×3 k-mesh, bands at 4 k-points) to 87 s (2×2×2 k-mesh, bands at 30 k-points) on 16 vCPUs, summing to 4.3 min.", "Our DFT code, HSE06 single point with band energies (49 atoms, 4 k-points, bands at 1 k-point): 15 min on 32 vCPUs (Intel Xeon).", "Our DFT code, r²SCAN DFPT Γ-point phonons, permittivity and Born charges with their ground state (49 atoms, 3×3×3 k-mesh, further k-points of its own for the field's response): 40 min on 16 vCPUs (Intel Xeon).", "Our DFT code, r²SCAN DFPT Γ-point phonons with their ground state (49 atoms, 4×4×4 k-mesh): 44 min on 16 vCPUs (Intel Xeon).", "pydefect, finite-size charge corrections, 23 runs: 1 to 3 s each on 4 vCPUs, summing to 48 s.", "Its runs, timed or not, include those on the perfect crystal, and any on an element, but not those behind its hull of competing phases."]}}